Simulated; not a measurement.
{"formula": "Ag5Ga7", "space_group": "C2/m", "property": "orbital make-up of the electronic states", "method": {"name": "r²SCAN, with Löwdin's projections of the states", "program": "our DFT code", "known_error": "In our tests on 61 crystals, our DFT code and VASP agreed within 0.05 eV on a centre and 1 point on a share nine times in ten, but another choice of orbitals often changes a share by 10 to 60% of itself, and typically moves a centre by 0.1 eV, or by 0.3 for an early metal's d and 0.7 for a metal's p."}, "notes": ["Our DFT code projects the states on free atoms' orbitals, made orthogonal by Löwdin's method, and our own script averages over energy, so counts and shares are approximate.", "A shell's centre is the mean energy of the middle 80% of its filled states, over all its element's atoms, and its marks are the means around their 10% and 90% points. Its count includes its share of the bonds, so a formally empty shell has one too.", "Energies are from the Fermi level, and states are counted down to −12 eV, or −17 for Ga 4s and Ga 4p. A shell may have gaps between its marks, so its centre is a mean and needn't be a level. Weight in a distant band can pull a mark far out, and the centre too.", "Densities of states are of both spins, and are converged to about 5%, except beside narrow peaks and in dips. Those at the Fermi level are averaged over about 0.1 eV, so beside a steep edge they take in its tail.", "The rest of the states lies in shells that aren't named, such as most elements' outer s, or in no orbital, as between the atoms. Most metals' empty p shells aren't projected on, so their neighbours' counts and shares take in part of that weight."], "values": {"filled_shells": {"Ag 4d": {"electrons_per_atom": 9.8, "centre_eV": -5.19, "lower_mark_eV": -6.2, "upper_mark_eV": -4.1}, "Ga 4s": {"electrons_per_atom": 1.2, "centre_eV": -5.99, "lower_mark_eV": -10.0, "upper_mark_eV": -1.4}, "Ga 4p": {"electrons_per_atom": 2.1, "centre_eV": -3.92, "lower_mark_eV": -8.5, "upper_mark_eV": -0.6}}, "states_at_the_fermi_level_per_eV_per_atom": 0.31, "mean_states_per_eV_per_atom_in_ranges_from_the_fermi_level": {"−1.5 to 0 eV": 0.32, "−0.3 to 0 eV": 0.32, "0 to 0.3 eV": 0.3, "0 to 1.5 eV": 0.32}, "shares_at_the_fermi_level_percent": {"Ga 4p": 63, "Ga 4s": 15, "Ag 4d": 8, "the rest": 14}, "states_at_the_fermi_level_per_eV_per_atom_of_its_element": {"Ag 4d": 0.061, "Ga 4s": 0.081, "Ga 4p": 0.34}}, "structure": {"cell": {"a": 13.347, "b": 3.003, "c": 11.851, "beta": 112.61}, "sites": [["Ag", "2a", 0, 0, 0], ["Ag", "4i", 0.1637, 0, 0.3919], ["Ag", "4i", 0.2218, 0, 0.174], ["Ga", "2d", 0, 0.5, 0.5], ["Ga", "4i", 0.0408, 0, 0.7578], ["Ga", "4i", 0.173, 0, 0.6272], ["Ga", "4i", 0.3492, 0, 0.0385]], "relaxed_in": "r²SCAN", "starting_structure": "a calculated one from the Alexandria database"}, "ground_state": {"method": "r²SCAN", "program": "our DFT code", "energy_above_hull_meV_per_atom": 123, "magnetic_order": "none"}, "notes_on_the_results": {"notes": ["Within 1.5 eV of the Fermi level the density of states, per eV and atom and averaged over about 0.1 eV, is highest (0.38) at +1.15 eV. Within 1.5 eV of the Fermi level it is lowest (0.28) at −1.15 eV."]}, "run_times": {"this_property": ["Our DFT code, r²SCAN single point with density of states (12 atoms, 12×12×12 k-mesh, 23×23×23 k-mesh for the density of states): 8.1 min on 16 vCPUs (Intel Xeon)."]}}